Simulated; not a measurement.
{"formula": "MoSe2", "space_group": "R3m", "property": "point defect", "of": {"defect": "Br on Se's site", "site": ["Se", "3a", 0, 0, 0.4178]}, "method": {"name": "HSE06 supercell at one k-point, with the atoms held where r²SCAN+rVV10 left them after a search in PBEsol, and corrected for its size", "program": "VASP 6.6.1, with our DFT code for the band gap and the permittivities, our DFT code for the step to the valence-band top, and pydefect 0.10.1 for the correction", "known_error": "Twenty donors' levels were 0.13 eV from measured ones on average, but the eight deeper than 0.1 eV were 0.3 off and the worst 1.2. Any check of this hybrid's levels against measurement, here or in the notes, used r²SCAN's step from the supercell's highest filled level to the valence-band top. None was repeated with the hybrid's own step, which is used here. That step is calculated in our DFT code, and is taken to be the same in VASP."}, "notes": ["Only the nearest neighbours are listed, so longer bonds may be left out."], "caution": "Some of these results are doubtful; see the notes after them.", "values": {"host_band_gap_eV": 1.41, "stable_charges": [1, 0], "transition_levels": [{"charges": "+1/0", "above_valence_band_eV": 1.1, "below_conduction_band_eV": 0.31}]}, "structure": {"cell": {"a": 3.308, "c": 19.602}, "sites": [["Mo", "3a", 0, 0, 0], ["Se", "3a", 0, 0, 0.2489], ["Se", "3a", 0, 0, 0.4178]], "relaxed_in": "r²SCAN+rVV10", "starting_structure": "a calculated one from the Open Quantum Materials Database"}, "ground_state": {"method": "r²SCAN+rVV10", "program": "our DFT code", "energy_above_hull_meV_per_atom": 0, "magnetic_order": "none"}, "notes_on_the_results": {"notes": ["Charges from +1 to −1 were calculated, in a supercell of 48 atoms whose images lie 10.1 Å apart. There, at one mean-value k-point, away from Γ, VASP relaxed nine defect structures with PBEsol, and then, with r²SCAN+rVV10, the best at each charge that the defect held. A relaxation stops, often at its first step in the second functional, once it is predicted to gain under 4 meV more in the first or 8 meV in the second, and that gain is counted. One that runs out of steps may have up to 50 meV left. The size correction (after Kumagai and Oba) uses a static permittivity of 6.9 to 16.4 by axis. Of two sites it is on the one that is lowest at a charge of +1, by 0.00 eV in PBEsol. Its other charges were started only there, and on another site its levels may differ.", "VASP then ran HSE06 on three of the defect's structures and on the perfect cell, with the atoms held. Those are the states that were stable in r²SCAN or might become so, and the hybrid hasn't tested any other charge. The valence-band top is the perfect cell's highest level, moved by HSE06's own step from its k-point to the true top, and the gap of 1.4 eV is HSE06's by our DFT code. The step from the perfect cell's highest filled level to the valence-band top is 0.47 eV, by two HSE06 runs in our DFT code on r²SCAN+rVV10's structures: the perfect supercell at its one k-point, and the crystal's own cell on a k-mesh. Having only one k-point shifts that level, usually downwards through the exact exchange, and counting the step from it cancels that error.", "As the Fermi level rises through the gap, the defect's charge goes from +1 to 0. (+1/0) lies 1.10 eV above the valence-band top and 0.31 eV below the conduction-band bottom. No negative state was found to be stable in the gap (though the crossing (0/−1) lies only 0.07 eV inside the conduction band).", "Counting from the valence-band top, the study from r²SCAN+rVV10's energies, in the same gap, has (+1/0) at 1.19 eV.", "At a charge of +1, it has 3 Mo at 2.57 Å, where Se had 3 Mo at 2.53 Å. At a charge of 0, with one unpaired electron and 46% of the atoms' spin on two Mo, it has 3 Mo at 2.60 Å, where Se had 3 Mo at 2.53 Å.", "The remaining notes are on the crystal's structure and ground state.", "At its size, the gap in r²SCAN+rVV10 is typically 20 to 40% too narrow, by our tests, and can be under half the real one."]}, "run_times": {"this_property": ["Our DFT code, r²SCAN single point, 2 runs (3 atoms): 2 s (196 k-points) and 3 s (722 k-points) on 4 vCPUs (AMD EPYC).", "Our DFT code, r²SCAN single point with band energies, 4 runs (3 atoms): from 3 s (196 k-points, bands at 19 k-points) to 4 s (432 k-points, bands at 4 k-points) on 4 vCPUs (AMD EPYC), summing to 14 s.", "Our DFT code, HSE06 single point with band energies (3 atoms, 256 k-points, bands at 4 k-points): 20 s on 16 vCPUs (AMD EPYC).", "Our DFT code, r²SCAN DFPT Γ-point phonons, permittivity and Born charges with their ground state (3 atoms, 256 k-points, 256-point k-mesh for the density and further k-points of its own for the field's response): 13 s on 4 vCPUs (AMD EPYC).", "pydefect, finite-size charge corrections, 11 runs: 2 to 4 s each on 4 vCPUs (AMD EPYC), summing to 32 s.", "Our DFT code, HSE06 single point of the perfect supercell for the step to the valence-band top (48 atoms, 1 k-point): 12 s on 16 vCPUs (Intel Xeon).", "Our DFT code, HSE06 single point with band edges for the step to the valence-band top (3 atoms, 324 k-points): 8 s on 16 vCPUs (Intel Xeon).", "Its runs, timed or not, include those on the perfect crystal, and the semilocal search for the defect's structures."]}}